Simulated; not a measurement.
{"formula": "NaTlZrF6", "space_group": "P-31c", "property": "refractive index and optical absorption", "method": {"name": "r²SCAN by independent particles, moved to HSE06's gap, without excitons, local fields, phonons or spin–orbit coupling", "program": "dft", "known_error": "In our tests on 54 crystals with direct gaps over 1.2 eV, it missed the refractive index measured below the gap by 3% on average, while Abbe numbers were about a quarter too high, and absorption near the edge was often only half the measured."}, "notes": ["If p, d or f levels of Tl form a band edge, spin–orbit coupling mixes them, which can shrink the spread between polarisations.", "The onsets share the error of HSE06's gap. In our tests on ten halides of Tl or Pb, HSE06 without spin–orbit coupling missed the measured gap by 0.3 eV on average, either way.", "In our tests on five halides of Tl or Pb, HSE06's gap with the coupling was 0.4 to 1.0 eV narrower than the measured one.", "The remaining notes are on the crystal's structure and ground state.", "The gap of a halide in r²SCAN is typically 25 to 35% too narrow, by our tests.", "With spin–orbit coupling a gap in r²SCAN is usually too narrow, so it needn't be nearer the real one than the gap without."], "caution": "Some of these results are doubtful; see the notes after them.", "values": {"refractive_index_at_long_wavelengths": 1.52, "electronic_permittivity": 2.3, "refractive_index_at_589_nm": 1.53, "birefringence_at_long_wavelengths": 0.003, "birefringence_at_589_nm": 0.003, "abbe_number": 46, "onset_of_direct_absorption_at_1_per_μm_eV": 6.78, "onset_above_band_gap_eV": 0.03, "onset_of_direct_absorption_at_10_per_μm_eV": 6.99, "direct_absorption_at_589_nm_per_μm": 0, "efficiency_of_an_ideal_solar_cell_0.5_μm_thick_by_direct_absorption_percent": 0.0}, "structure": {"cell": {"a": 5.864, "c": 11.368}, "sites": [["Na", "2c", "1/3", "2/3", 0.25], ["Tl", "2b", 0, 0, 0], ["Zr", "2d", "2/3", "1/3", 0.25], ["F", "12i", 0.0348, 0.3966, 0.6507]], "relaxed_in": "r²SCAN", "starting_structure": "a calculated one from the Alexandria database"}, "ground_state": {"method": "r²SCAN", "program": "dft", "energy_above_hull_meV_per_atom": 42, "magnetic_order": "none"}, "notes_on_the_results": {"notes": ["Every transition is moved up by 0.78 eV, which makes the least direct gap 6.75 eV, as in HSE06. That is also its band gap.", "The transition across r²SCAN's least direct gap, at Γ, is allowed: its Kane energy 2|p|²/m is 1.89 eV, as a mean over polarisations (0.00 across c and 5.7 along c).", "Some polarisation reaches 1 per μm at 6.75 eV, and at 6.94 eV all of them do, a spread of 0.20 eV. By axis, it is first reached at 6.94 eV across c and 6.75 eV along c.", "Up to 14 eV, the mean ε₂, smoothed by 0.1 eV, has peaks of 2.6 at 7.2 eV, 2.9 at 8.5 eV, 5.1 at 9.2 eV and 2.5 at 13.1 eV.", "Spin–orbit coupling, which is left out, narrows the least direct gap by 0.28 eV, and may move the onsets by as much."]}, "run_times": {"this_property": ["HSE06 single point with band energies (18 atoms, 32 k-points, bands at 2 k-points): 17 s on 16 vCPUs (AMD EPYC).", "r²SCAN single point with independent-particle optics (18 atoms, 75 k-points, 158 bands, k·p interpolation between the k-points): 79 s on 4 vCPUs (Intel Xeon).", "r²SCAN single point with independent-particle optics (18 atoms, 75 k-points, 1 k-point for the optics, 54 empty bands): 25 s on 4 vCPUs (Intel Xeon).", "Together these used 11 vCPU-minutes."]}}